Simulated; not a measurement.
{"formula": "NaAsS2", "space_group": "P2_1/c", "property": "the gap in a hybrid whose exact exchange follows the crystal's screening at every distance", "method": {"name": "a range-separated dielectric-dependent hybrid, starting from the crystal as relaxed in r²SCAN", "program": "dft", "run_in": "DD-RSH-CAM with spin–orbit coupling", "in_general": "DD-RSH-CAM (Chen et al., 2018, Phys. Rev. Materials 2, 073803) has full exact exchange at short range, and at long range a share 1/ε∞, by r²SCAN. Elements beyond Ni bring spin–orbit coupling, except beside some lanthanides. Zero-point motion is omitted. On 37 semiconductors without O or Cu, at measured cells, its mean error was 0.16 eV, and plain HSE06's 0.22. Many oxides' gaps are 0.5 to 1 eV too wide. The DFT code gives the permittivity, the screening and the levels. Our own scripts fit the range, and find the band edges, taking levels between the k-mesh's points from a like hybrid of shorter range."}, "notes": ["The DFT code calculated the crystal as relaxed in r²SCAN, with no atom moved, and made its orbitals self-consistent in the dielectric-dependent hybrid DD-RSH-CAM. Here its share of exact exchange falls from 100% at short range to 19.0% at long range, and the rest is PBE's. The share is half way down when two electrons are 0.41 Å apart."], "structure": {"cell": {"a": 5.855, "b": 11.526, "c": 5.608, "beta": 90.65}, "sites": [["Na", "4e", -0.0013, 0.1248, 0.2631], ["As", "4e", 0.4423, 0.1444, 0.7499], ["S", "4e", 0.0725, 0.1258, 0.7644], ["S", "4e", 0.4942, 0.6606, 0.1605]], "relaxed_in": "r²SCAN", "starting_structure": "a measured one from the Crystallography Open Database"}, "values": {"band_gap_by_DD-RSH-CAM_in_eV": 2.55, "excess_of_the_least_direct_gap_over_the_band_gap_by_DD-RSH-CAM_in_eV": 0, "electronic_permittivity_by_r²SCAN": 5.26, "inverse_range_of_the_screening_in_Å⁻¹": 1.17}, "notes_on_the_results": {"notes": ["The share at long range is the inverse of the electronic permittivity, which by perturbation theory in r²SCAN is 5.26, the mean of the principal values 4.52, 4.89 and 6.36.", "The inverse range, μ = 1.17 Å⁻¹, is fitted to the screening, as calculated at 1570 wavevectors in the random-phase approximation on r²SCAN's bands.", "Band gap in DD-RSH-CAM, with spin–orbit coupling: 2.55 eV, direct, at the zone-boundary point k = (0.5, 0, 0). Without the coupling the band gap is 2.56 eV. The change that the coupling makes was found on a coarser k-mesh. Here k is in the reciprocal axes of the conventional cell."]}, "run_times": {"this_calculation": ["r²SCAN DFPT permittivity and Born charges with their ground state (16 atoms, 48 k-points, further k-points of its own for the field's response): 90 s on 16 vCPUs (Intel Xeon).", "RPA@r²SCAN dielectric matrix at one q-point with its ground state (16 atoms, 2 k-points, 1,579 empty bands, 150 eV screening cutoff): 33 s on 16 vCPUs (AMD EPYC).", "DD-RSH-CAM single point, 2 runs (16 atoms): 36 s (8 k-points) and 88 s (24 k-points) on 16 vCPUs (Intel Xeon).", "DD-RSH-CAM's screened stand-in single point with band energies, 2 runs (16 atoms, bands at 5 k-points): 75 s (8 k-points) and 2.5 min (24 k-points) on 16 vCPUs.", "r²SCAN+SOC single point with band energies (16 atoms, 16 k-points, with a search for the band edges over many further k-points): 14 s on 16 vCPUs (Intel Xeon).", "DD-RSH-CAM+SOC single point (16 atoms, 8 k-points): 3.6 min on 16 vCPUs (Intel Xeon).", "Together these used 3.1 vCPU-hours."]}}